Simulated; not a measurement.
{"formula": "MnVO3", "space_group": "P-1", "property": "Bader charges", "method": {"name": "r²SCAN+U (U = 1.7 eV on Mn and 1 eV on V), with Bader's analysis of the density", "program": "our DFT code", "known_error": "In our tests on over 100 crystals, our DFT code's and VASP's mean charges of an element differed by 0.01 e in the median, and by about 0.3 e at most, in perchlorates, where our DFT code's match a calculation with all the electrons."}, "notes": ["Sites are numbered by element in the order of the structure's list, and are given only where an element's atoms differ by 0.05 e or more.", "A Bader charge is not an oxidation state: in a salt it's usually smaller, and in an alloy it also counts how the atoms share the space.", "Our own script averages the atoms' charges, and gives any maximum of the density on a bond between two like atoms of a non-metal or metalloid to those atoms.", "The remaining notes are on the crystal's structure and ground state.", "In our tests on oxides, the gap in r²SCAN with a U missed measured ones by 0.5 eV on average, and was about as often too wide as too narrow.", "r²SCAN+U can choose the wrong magnetic order, or give one to a crystal that really has none.", "With a U, an order of the d orbitals can distort a crystal far more than it really does."], "caution": "The crystal's structure or ground state is in some doubt; see the notes after the results.", "values": {"mean_charges_e": {"Mn": 1.58, "V": 2.17, "O": -1.25}, "charges_of_unlike_sites_e": {"O1": -1.22, "O2": -1.26, "O3": -1.28}, "mean_basin_volumes_Å3": {"Mn": 9.6, "V": 7.0, "O": 12.1}}, "structure": {"cell": {"a": 5.012, "b": 5.099, "c": 5.515, "alpha": 62.56, "beta": 64.61, "gamma": 61.57}, "sites": [["Mn", "2i", 0.1449, 0.1371, 0.08], ["V", "2i", 0.354, 0.3365, 0.4521], ["O", "2i", 0.0751, 0.4464, 0.2714], ["O", "2i", 0.2805, 0.9343, 0.7293], ["O", "2i", 0.4713, 0.7141, 0.2645]], "relaxed_in": "r²SCAN+U (U = 1.7 eV on Mn and 1 eV on V)", "starting_structure": "a calculated one from the Open Quantum Materials Database"}, "ground_state": {"method": "r²SCAN+U", "program": "our DFT code", "energy_above_hull_meV_per_atom": 13, "magnetic_order": "antiferromagnetic"}, "notes_on_the_results": {"notes": ["The remaining notes are on the crystal's structure and ground state.", "The crystal's relaxation began in space group R-3 with 10 atoms in the primitive cell, and didn't keep that symmetry.", "The pattern of the opposed spins is in doubt, since the order that was lowest in rougher runs seems to lack a change of structure by which the ground state gained.", "Against the structure on which the magnetic orders were first compared, the lowest one's relaxation strains the crystal by up to 2.9% and shifts atoms by up to 0.08 Å."]}, "run_times": {"this_property": ["Our DFT code, r²SCAN+U single point with Bader charges (20 atoms, 196 k-points, spin-polarised): 65 s on 16 vCPUs (AMD EPYC)."]}}